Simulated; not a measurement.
{"formula": "Ag5Sb3", "space_group": "Cmmm", "property": "orbital make-up of the electronic states", "method": {"name": "r²SCAN, with Löwdin's projections of the states", "program": "our DFT code", "known_error": "In our tests on 61 crystals, our DFT code and VASP agreed within 0.05 eV on a centre and 1 point on a share nine times in ten, but another choice of orbitals often changes a share by 10 to 60% of itself, and typically moves a centre by 0.1 eV, or by 0.3 for an early metal's d and 0.7 for a metal's p."}, "notes": ["Our DFT code projects the states on free atoms' orbitals, made orthogonal by Löwdin's method, and our own script averages over energy, so counts and shares are approximate.", "A shell's centre is the mean energy of the middle 80% of its filled states, over all its element's atoms, and its marks are the means around their 10% and 90% points. Its count includes its share of the bonds, so a formally empty shell has one too.", "Energies are from the Fermi level, and states are counted down to −12 eV, or −17 for Sb 5s and Sb 5p. A shell may have gaps between its marks, so its centre is a mean and needn't be a level. Weight in a distant band can pull a mark far out, and the centre too.", "Densities of states are of both spins, and are converged to about 5%, except beside narrow peaks and in dips. Those at the Fermi level are averaged over about 0.1 eV, so beside a steep edge they take in its tail.", "The rest of the states lies in shells that aren't named, such as most elements' outer s, or in no orbital, as between the atoms. Most metals' empty p shells aren't projected on, so their neighbours' counts and shares take in part of that weight.", "These states are calculated without spin–orbit coupling, which would split Sb 5p."], "structure": {"cell": {"a": 8.681, "b": 9.024, "c": 4.299}, "sites": [["Ag", "2a", 0, 0, 0], ["Ag", "4e", 0.25, 0.25, 0], ["Ag", "4h", 0.2466, 0, 0.5], ["Sb", "2b", 0.5, 0, 0], ["Sb", "4j", 0, 0.2266, 0.5]], "relaxed_in": "r²SCAN", "starting_structure": "a calculated one from the Alexandria database"}, "values": {"filled_shells": {"Ag 4d": {"electrons_per_atom": 9.9, "centre_eV": -5.0, "lower_mark_eV": -6.0, "upper_mark_eV": -3.9}, "Sb 5s": {"electrons_per_atom": 1.9, "centre_eV": -9.24, "lower_mark_eV": -11.4, "upper_mark_eV": -2.7}, "Sb 5p": {"electrons_per_atom": 3.6, "centre_eV": -3.45, "lower_mark_eV": -6.7, "upper_mark_eV": -0.7}}, "states_at_the_fermi_level_per_eV_per_atom": 0.33, "mean_states_per_eV_per_atom_in_ranges_from_the_fermi_level": {"−1.5 to 0 eV": 0.35, "−0.3 to 0 eV": 0.34, "0 to 0.3 eV": 0.31, "0 to 1.5 eV": 0.31}, "shares_at_the_fermi_level_percent": {"Sb 5p": 59, "Ag 4d": 9, "Sb 5s": 6, "the rest": 26}, "states_at_the_fermi_level_per_eV_per_atom_of_its_element": {"Ag 4d": 0.049, "Sb 5s": 0.057, "Sb 5p": 0.52}}, "ground_state": {"method": "r²SCAN", "program": "our DFT code", "energy_above_hull_meV_per_atom": 145, "magnetic_order": "none"}, "notes_on_the_results": {"notes": ["Within 1.5 eV of the Fermi level the density of states, per eV and atom and averaged over about 0.1 eV, is highest (0.42) at the lower end of that range. Within 1.5 eV of the Fermi level it is lowest (0.24) at +1.15 eV."]}, "run_times": {"this_property": ["Our DFT code, r²SCAN single point with density of states (8 atoms, 288 k-points, 1,815-point k-mesh for the density of states): 36 s on 16 vCPUs (Intel Xeon)."]}}